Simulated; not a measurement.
{"formula": "Ti3Co2Sn3", "space_group": "P-62m", "property": "plasma frequency and Fermi velocity", "method": {"name": "r²SCAN", "program": "The DFT code and BoltzTraP2 26.3.1", "known_error": "In our tests on 28 metals, its plasma frequencies missed the measured ones by 13% in the median and were mostly too high, most of all in the magnets Fe and FeSn, at 1.7 and 2.6 times the measured."}, "notes": ["BoltzTraP2 interpolated the bands from 198 irreducible k-points. The sums over the Fermi surface are at 300 K, without spin–orbit coupling. The plasma frequency is Drude's, unscreened. All electrons are taken to have one mean free path λ, which isn't calculated. Correlations that make electrons heavier are left out.", "These are the figures of the magnetic order that is given, and can change much with that order.", "The remaining notes are on the crystal's structure and ground state.", "r²SCAN puts the magnetic metals Cr, Fe and Co too low in energy beside many of their compounds, so one that has been made can seem unstable, most of all where that element is among its competing phases.", "r²SCAN can give a metal moments that are too large, or that the real one lacks, and can choose the wrong order."], "structure": {"cell": {"a": 7.103, "c": 3.101}, "sites": [["Ti", "3f", 0.3953, 0, 0], ["Co", "2d", "1/3", "2/3", 0.5], ["Sn", "3g", 0.7397, 0, 0.5]], "relaxed_in": "r²SCAN", "starting_structure": "a calculated one from the Alexandria database"}, "values": {"plasma_frequency_eV": 2.48, "rms_fermi_velocity_1e5_m_per_s": 2.49, "resistivity_times_mean_free_path_1e-16_ohm_m2": 21.5, "lowest_plasma_frequency_eV": 2.38, "highest_plasma_frequency_eV": 2.68, "resistivity_times_mean_free_path_along_best_axis_1e-16_ohm_m2": 15.7, "resistivity_times_mean_free_path_along_worst_axis_1e-16_ohm_m2": 26.3}, "ground_state": {"method": "r²SCAN", "program": "dft", "energy_above_hull_meV_per_atom": 98, "magnetic_order": "antiferromagnetic"}, "notes_on_the_results": {"notes": ["The plasma frequency is 2.38 eV in the ab plane and 2.68 along c, with a root mean square of 2.48. On their own k-mesh, these sums have 0.65 states per eV and atom at the Fermi level.", "The resistivity times λ is 26.3 × 10⁻¹⁶ Ω m² in the ab plane and 15.7 along c, with a harmonic mean of 21.5."]}, "run_times": {"this_property": ["r²SCAN single point with band energies, 3 runs (8 atoms, 784 k-points, spin-polarised): from 12 s (bands at 72 k-points) to 50 s (bands at 320 k-points) on 16 vCPUs, summing to 78 s.", "BoltzTraP2, band interpolation and Boltzmann transport, 2 runs (8 atoms, 8 bands): 4 s (198 irreducible k-points) and 5 s (72 irreducible k-points) on 4 vCPUs (AMD EPYC).", "Together these used 21 vCPU-minutes."]}}